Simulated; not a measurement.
{"formula": "Pr3Tl5", "space_group": "Cmcm", "property": "surface energy and work function", "of": {"face": "(1 1 0)", "termination": "Tl, with Pr at 0.79 Å beneath it as cut"}, "method": {"name": "r²SCAN on a slab", "program": "our DFT code", "known_error": "In our r²SCAN tests, work functions were 0.2 eV too low on average and up to 0.7 (37 faces of 16 crystals), and five elements' mean surface energies within 21% of measurement; compounds' are untested."}, "notes": ["The surface stress is rough: in our test on one face of a metal, it went from 0.8 to 1.9 N/m with the mesh and the thickness.", "The cut parts a slightly buckled plane of atoms, and a face that ends in the whole plane can have very different values.", "The cut breaks 19.6 Pr–Tl (3.48 to 3.64 Å) and 11.2 Tl–Tl (3.13 to 3.37 Å) bonds per nm², for the two new faces together.", "The slab is bare and stoichiometric. A learned potential (PET-OMat) chose its cut and starting positions, from which r²SCAN relaxed it. A reconstruction may have been missed, and no other thickness was tried.", "The values leave out spin–orbit coupling.", "The remaining notes are on the crystal's structure and ground state.", "Pr is calculated as trivalent, with its 4f electrons held in the core, so their moment and levels are left out. Its PAW file is pslibrary's, regenerated with an added f projector that was set by agreement with VASP.", "The ground state's values with spin–orbit coupling are our DFT code's without it, plus the changes that VASP finds in r²SCAN, since our DFT code can't add it with our PAW files that hold 4f electrons in the core."], "values": {"surface_energy_J_per_m2": 0.81, "work_function_eV": 3.72, "tensile_surface_stress_averaged_over_directions_N_per_m": 0.8, "outer_atoms_move_out_from_slab_middle_A": {"Tl": -0.24}}, "structure": {"cell": {"a": 10.343, "b": 8.395, "c": 10.699}, "sites": [["Pr", "4c", 0, 0.1284, 0.25], ["Pr", "8e", 0.2971, 0, 0], ["Tl", "4c", 0, 0.5112, 0.25], ["Tl", "8f", 0, 0.1923, 0.5444], ["Tl", "8g", 0.215, 0.7928, 0.25]], "relaxed_in": "r²SCAN", "starting_structure": "a calculated one from the Materials Project", "slab": {"atoms": 32, "thickness_A": 13.0, "surface_cell": {"a": 6.66, "b": 10.7, "gamma": 90.0}}}, "ground_state": {"method": "r²SCAN", "program": "our DFT code", "energy_above_hull_meV_per_atom": 0, "magnetic_order_without_4f_moments": "none"}, "notes_on_the_results": {"notes": ["Another cut of this face gives 0.83 J/m²."]}, "run_times": {"this_property": ["The learned potential PET-OMat, first guess at the structure, which DFT may not use (16 atoms): 8 s on 4 vCPUs (Intel Xeon).", "The learned potential PET-OMat, screening and relaxations of candidate slabs, 3 runs (at most 112 atoms): from 39 s (1 face) to 5.6 min (13 faces) on 16 vCPUs (AMD EPYC), summing to 7.3 min.", "Our DFT code, r²SCAN relaxation in a fixed cell, 6 runs (cell with vacuum): from 26 s (16 atoms, 36 k-points, 5 steps) to 1.9 min (32 atoms, 18 k-points, 9 steps) on 16 vCPUs (AMD EPYC), summing to 8.1 min.", "Our DFT code, r²SCAN single point, 10 runs: from 24 s (16 atoms, 567 k-points) to 81 s (32 atoms, 45 k-points, cell with vacuum) on 16 vCPUs (AMD EPYC), summing to 8.9 min.", "Together these used 6.5 vCPU-hours.", "These runs were for 6 cuts of its faces together."]}}